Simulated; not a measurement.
{"formula": "KCaCrBr6", "space_group": "P-31c", "property": "magnetocrystalline anisotropy and orbital moments", "method": {"name": "r²SCAN with spin–orbit coupling, in the projected form, by second variation", "program": "dft", "known_error": "On insulators with first-row d³ or high-spin d⁵ ions in our tests, it missed the measured anisotropy by up to 0.35 meV per magnetic atom. On eight of those in the DFT code, second variation missed by up to 0.13 meV, which was half of that crystal's measured value, and gave the wrong sign for one with a tiny anisotropy. r²SCAN has no unique form for spins that can tilt. On 60 random magnets with small cells, in the DFT code but with older PAW data and coarser k-meshes, the spin–orbit part in its multicollinear form, which we trust less, differed from the projected form's by a median of 21%, and had the other sign for 6. In the projected form, second variation came within 10% of self-consistent runs for 56 of the 58 of those that had both."}, "notes": ["These values belong to the calculated collinear order, which may well not be the real one, and another order would have others.", "The anisotropy is for 0 K, and includes the dipolar energy. We haven't tested the orbital moments against measurements.", "The remaining notes are on the crystal's structure and ground state.", "In our tests on five chlorides and bromides, the gap in r²SCAN with a U was up to 1.5 eV too narrow.", "r²SCAN+U+rVV10 can choose the wrong magnetic order, or give one to a crystal that really has none."], "caution": "Some of these results are doubtful; see the notes after them.", "values": {"anisotropy_constant_MJ_per_m3": -0.0087, "anisotropy_energy_meV_per_magnetic_atom": -0.016, "easy_plane_at_right_angles_to": "c", "direction_is_clear_of_the_known_error": false, "spin_magnetisation_T": 0.12, "orbital_moments_μB": {"spins along c": {"Cr": 0.012, "Br": 0.002}, "spins along [1 −1 0]": {"Cr": 0.014, "Br": 0.003}}}, "structure": {"cell": {"a": 7.069, "c": 13.446}, "sites": [["K", "2b", 0, 0, 0], ["Ca", "2c", "1/3", "2/3", 0.25], ["Cr", "2d", "2/3", "1/3", 0.25], ["Br", "12i", 0.0368, 0.3859, 0.6388]], "relaxed_in": "r²SCAN+U+rVV10 (U = 1 eV on Cr)", "starting_structure": "a calculated one from the Alexandria database"}, "ground_state": {"method": "r²SCAN+U+rVV10", "program": "dft", "energy_above_hull_meV_per_atom": 46, "magnetic_order": "ferromagnetic", "kind_of_order_is_decided_in_this_method": false}, "notes_on_the_results": {"notes": ["Spin–orbit coupling is added to the collinear state by second variation. In r²SCAN the spin moments within atomic spheres are Cr 2.85 μB. This calculation leaves out the U, so its moments and gap differ from the ground state's. Without spin–orbit coupling, and on a rough k-mesh, the gap is about 2.4 eV.", "The spins come out lying in the plane at right angles to c. Along c they cost 0.0157 meV per magnetic atom more, so K = −0.0087 MJ/m³. K is less than semilocal functionals usually miss by in an insulator, so which direction is easier isn't settled.", "In meV per magnetic atom, the energy along [1 −1 0] less that along c is made of −0.0144 from spin–orbit coupling in second variation and −0.0013 from the dipolar fields between the atoms (without a sample's shape). Half the change in each element's spin–orbit energy is K −0.0001, Ca +0.0003, Cr +0.0047, Br −0.0183. That splits what two elements cause together equally between them, and would add up to the first part if second order were exact.", "Orbital moments are means over a site's atoms, projected on orthogonalised (Löwdin) atomic orbitals, in second variation, and positive where parallel to the atom's spin.", "The anisotropy field 2|K|/M would be 0.181 T, but no field, magnetic hardness or energy product is given as a value, since K's sign isn't settled.", "The dipolar part is summed over the spin density of the run without spin–orbit coupling. It leaves out each atom's field on itself, taking an atom to be all the points that lie nearest to it. With touching spheres as the atoms, it would be −0.0017 meV per magnetic atom, in place of −0.0013.", "In its projected form, r²SCAN sees the spin density only along the direction that is being tested, so a tilt of the spins away from that direction has no exchange field.", "The finest k-mesh has 256 points, with a smearing of 0.05 eV. The directions are compared by their free energies at that smearing. The PAW data and the cutoff, of 528 eV, are the defaults of the DFT code.", "The remaining notes are on the crystal's structure and ground state.", "The magnetic order is undecided, since the lowest states are too close to rank with confidence. The spins lie 7.1 Å or more apart and hardly couple, so they would be paramagnetic at all but the lowest temperatures."]}, "run_times": {"this_property": ["r²SCAN single point (18 atoms, 32 k-points, spin-polarised): 41 s on 4 vCPUs (Intel Xeon).", "NumPy and SciPy, dipolar sum over the spin density: 45 s on 4 vCPUs (Intel Xeon).", "r²SCAN single point with force-theorem magnetic anisotropy, continued from the converged state, 2 runs (18 atoms, 32 k-points, spin-polarised): 2.0 min and 4.2 min (256-point k-mesh for the non-self-consistent bands) on 4 vCPUs (Intel Xeon).", "Together these used 30 vCPU-minutes."]}}